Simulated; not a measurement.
{"formula": "Cs2Ca3F8", "space_group": "C2/m", "property": "relaxed structure and formation energy", "method": {"name": "r²SCAN", "program": "dft", "known_error": "On oxides and halides in our tests, it missed measured formation enthalpies by 0.07 eV per atom and volumes by 1% on average. Its competing phases and elements may have used any of our builds. Put on one zero, their energies agreed within 0.13 meV per atom in nine of ten, but about one magnetic run in fifty ended in another state."}, "notes": ["A learned potential took the relaxation's first steps, and DFT finished it. No distortion of lower symmetry was looked for, except any that an order of spins or orbitals brings, so the crystal may be unstable against one.", "The hull is built from a list of measured and predicted phases of these elements, in the same method. Most of those were relaxed by a learned potential and then loosely by DFT, which in a few left the potential's cell as it was.", "A label such as Ca1 counts that element's sites, in the structure's order.", "The formation energy is relative to bcc Cs, fcc Ca and F₂ molecules.", "Our list of phases has no other structure of this formula, so none was compared.", "The gap of a halide in r²SCAN is typically 25 to 35% too narrow, by our tests."], "values": {"formation_energy_eV_per_atom": -3.767, "energy_above_hull_meV_per_atom": 90, "cohesive_energy_eV_per_atom": 4.89, "band_gap_eV": 6.83, "gap_is_direct": false, "least_direct_gap_eV": 6.93, "density_g_per_cm3": 3.18, "volume_Å3_per_atom": 21.62, "magnetic_order": "none", "dimensions_of_bonding": 3, "is_polar": false, "nearest_neighbours_Å": {"Ca–F": 2.23, "Cs–F": 2.89}, "neighbours": {"Cs": "6 F at 2.89 to 3.12 Å [distorted CsF₆ trigonal prism]", "Ca1": "6 F (4 at 2.24 and 2 at 2.30 Å) [CaF₆ octahedron, angles 78 to 102°]", "Ca2": "6 F (2 at 2.23, 2 at 2.24 and 2 at 2.35 Å) [CaF₆ octahedron, angles 77 to 103°]", "F1": "3 Ca (1 at 2.30 and 2 at 2.35 Å) and 1 Cs at 3.07 Å", "F2": "2 Ca at 2.23 Å (102° apart) and 1 Cs at 2.92 Å", "F3": "2 Ca at 2.24 Å (105° apart) and 2 Cs at 2.89 and 3.12 Å"}, "shortest_distances_of_other_pairs_Å": {"Ca–Ca": 3.46}, "lowest_mixture_of_other_formulas": [{"formula": "CsCaF3", "space_group": "Pm-3m", "share_of_atoms": 0.769, "formation_energy_eV_per_atom": -3.74, "structure_is_from": "the Materials Project"}, {"formula": "CaF2", "space_group": "Fm-3m", "share_of_atoms": 0.231, "formation_energy_eV_per_atom": -4.245, "structure_is_from": "the Materials Project"}], "energy_above_that_mixture_meV_per_atom": 90}, "structure": {"cell": {"a": 13.833, "b": 7.133, "c": 6.056, "beta": 109.81}, "sites": [["Cs", "4i", 0.2792, 0, 0.8325], ["Ca", "2a", 0, 0, 0], ["Ca", "4h", 0, 0.2572, 0.5], ["F", "4i", 0.0827, 0, 0.3994], ["F", "4i", 0.4018, 0, 0.5231], ["F", "8j", 0.0904, 0.2125, 0.8801]], "relaxed_in": "r²SCAN", "before_relaxation": {"source": "a calculated one from the Alexandria database", "space_group": "C2/m", "cell": {"a": 13.967, "b": 7.211, "c": 6.13, "beta": 109.99}, "sites": [["Cs", "4i", 0.2806, 0, 0.8299], ["Ca", "2a", 0, 0, 0], ["Ca", "4h", 0, 0.2572, 0.5], ["F", "4i", 0.0835, 0, 0.3992], ["F", "4i", 0.4026, 0, 0.5265], ["F", "8j", 0.0909, 0.2128, 0.8808]]}}, "notes_on_the_results": {"notes": ["Through its 6 F, each Ca shares edges with 4 Ca. That count leaves out Cs.", "The relaxed crystal is itself among the listed phases, one from Alexandria.", "No moments survive from a start with parallel spins.", "The band gap is indirect, from a point near k = (0, 0.55, 0) to Γ. The least direct gap lies at Γ. Here k is in the reciprocal axes of the conventional cell."]}, "run_times": {"relaxation_and_ground_state": ["The learned potential PET-MAD, first guess at the structure, which DFT may not use (13 atoms): 10 s on 4 vCPUs (Intel Xeon).", "r²SCAN single point, 2 runs (13 atoms): 15 s (32 k-points, spin-polarised) and 22 s (147 k-points) on 4 vCPUs (Intel Xeon).", "r²SCAN relaxation (13 atoms, 32 k-points, 5 steps): 26 s on 4 vCPUs (Intel Xeon).", "r²SCAN single point with band energies (13 atoms, 32 k-points, bands at 76 k-points): 8 s on 16 vCPUs (Intel Xeon).", "r²SCAN single point with band energies (13 atoms, 32 k-points, bands at 14 k-points): 18 s on 4 vCPUs (Intel Xeon).", "Together these used 8.2 vCPU-minutes."]}}